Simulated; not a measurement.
{"formula": "Ni3Rh2Ga8", "space_group": "Cmmm", "property": "plasma frequency and Fermi velocity", "method": {"name": "r²SCAN", "program": "The DFT code and BoltzTraP2 26.3.1", "known_error": "In our tests on 28 metals, its plasma frequencies missed the measured ones by 13% in the median and were mostly too high, most of all in the magnets Fe and FeSn, at 1.7 and 2.6 times the measured."}, "notes": ["BoltzTraP2 interpolated the bands from 9537 irreducible k-points. The sums over the Fermi surface are at 300 K, without spin–orbit coupling. The plasma frequency is Drude's, unscreened. All electrons are taken to have one mean free path λ, which isn't calculated. Correlations that make electrons heavier are left out."], "values": {"plasma_frequency_eV": 4.7, "rms_fermi_velocity_1e5_m_per_s": 5.23, "resistivity_times_mean_free_path_1e-16_ohm_m2": 13.2, "lowest_plasma_frequency_eV": 4.07, "highest_plasma_frequency_eV": 5.57, "resistivity_times_mean_free_path_along_best_axis_1e-16_ohm_m2": 9.56, "resistivity_times_mean_free_path_along_worst_axis_1e-16_ohm_m2": 17.1}, "structure": {"cell": {"a": 8.063, "b": 11.625, "c": 4.079}, "sites": [["Ni", "2a", 0, 0, 0], ["Ni", "4h", 0.242, 0, 0.5], ["Rh", "4i", 0, 0.2433, 0], ["Ga", "4j", 0, 0.1273, 0.5], ["Ga", "4j", 0, 0.3819, 0.5], ["Ga", "8p", 0.2372, 0.3791, 0]], "relaxed_in": "r²SCAN", "starting_structure": "a calculated one from the Alexandria database"}, "ground_state": {"method": "r²SCAN", "program": "dft", "energy_above_hull_meV_per_atom": 79, "magnetic_order": "none"}, "notes_on_the_results": {"notes": ["The plasma frequency is 5.57 eV along c, 4.32 along a and 4.07 along b, with a root mean square of 4.70. On their own k-mesh, these sums have 0.45 states per eV and atom at the Fermi level.", "The resistivity times λ is 9.56 × 10⁻¹⁶ Ω m² along c, 15.6 along a and 17.1 along b, with a harmonic mean of 13.2."]}, "run_times": {"this_property": ["r²SCAN single point with band energies, 22 runs (13 atoms, 240 k-points): from 9 s (bands at 74 k-points) to 55 s (bands at 1,124 k-points) on 16 vCPUs (Intel Xeon), summing to 13 min.", "BoltzTraP2, band interpolation and Boltzmann transport, 4 runs (13 atoms, 9 bands): from 9 s (74 irreducible k-points) to 16 s (1,233 irreducible k-points) on 4 vCPUs (Intel Xeon), summing to 48 s.", "BoltzTraP2, band interpolation and Boltzmann transport, 2 runs (13 atoms, 9 bands): 34 s (3,372 irreducible k-points) and 4.3 min (9,537 irreducible k-points) on 32 vCPUs (AMD EPYC).", "Together these used 6.1 vCPU-hours."]}}